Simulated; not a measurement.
{"title": "A matched pair for the selective deposition of Ru: Ru(dmbd)(CO)₃, with SiMe₃(NMe₂) as the inhibitor, on Ru(0001) and on Si₃N₄", "precursor": "Ru(dmbd)(CO)₃ [tricarbonyl(2,3-dimethylbutadiene)ruthenium]", "inhibitor": "SiMe₃(NMe₂) [(dimethylamino)trimethylsilane]", "co-reactant": "H₂ [hydrogen]", "series": ["Selective deposition: each precursor, after SiMe₃(NMe₂) [(dimethylamino)trimethylsilane], on two surfaces. The first is bare Ru(0001), and the second is amorphous Si₃N₄ with 4.3 NH₂ and 4.3 NH per nm²", "Selective deposition: Ru(dmbd)(CO)₃ [tricarbonyl(2,3-dimethylbutadiene)ruthenium], after each inhibitor, on two surfaces. The first is bare Ru(0001), and the second is amorphous Si₃N₄ with 4.3 NH₂ and 4.3 NH per nm²"], "method": "Plane-wave PAW DFT, on periodic slabs. Learned potentials quenched any glass and proposed the poses and paths, and r²SCAN+rVV10 refined the lowest, so it gives the structures, bond lengths and charges. The other functionals' energies are single points on those structures, with hybrids only where the slab has a gap. A lower pose or path may exist, and only a few sorts of first reaction were searched. On a layer those were up to three sorts at what is left of the surface, and one attack on the inhibitor.", "known_errors": "Such calculations failed our test of whether they predict a measured selectivity. A kinetic rule, which we fixed beforehand, turned their energies into a call of growth on one surface, on the other, or with no selectivity. It was right for 22 of 50 published cases (44%), where always saying “no selectivity” is right for 25. Of the 25 selective cases it got 6 and had 3 backwards, and it called 9 of the other 25 selective. Where all the functionals agreed it was right for 19 of 38. On 24 further cases it got 11, as does that same guess. This tests the slabs, the energies and that rule together, and says nothing of any one energy's accuracy. The simpler comparisons of rates that are given here weren't tested themselves, and neither they nor the methods' agreement should be read as a forecast of whether or where a film grows. Each surface is one small, ideal patch, which is taken to stay as it is. A rate is that of the most reactive site that was found, however scarce, so a face with few such sites can seem as reactive as one with many. Steps, grain boundaries, dirt, later reactions, the precursor's decomposition in the gas and the growth of nuclei are left out, so a ratio of first steps' rates isn't a film's selectivity. This method's transition states missed our check against measurements: r²SCAN+rVV10 put 18 of 19, mostly of small molecules on silicon and metals, lower against the gas than experiments do, and was off by 0.38 eV on average (76% of their mean size, or 3.7 decades in a rate at 250 °C), and rev-vdW-DF2 by 0.30 eV (59%). A second check judged r²SCAN+rVV10's mean errors by pass marks that we fixed beforehand. Its measurements are mostly of small molecules, and its desorptions mostly of weakly bound ones, near 200 K. The 55 free-energy barriers to desorption from metals were 22% off, mostly too high, which passes, but is no better than guessing one value for all (rev-vdW-DF2 was 30% off, mostly too low, and misses). Without Au and Ag r²SCAN+rVV10's error is 32%, which would miss. The 31 on bare oxides and graphite were 18% off, which passes (rev-vdW-DF2 was 29% off, and misses). The 20 prefactors of desorption were 1.5 decades off, mostly too high, which only just passes, but is no better than guessing one value for all. The 16 free-energy barriers to a first reaction on metals were 26% off, mostly too low, which misses (rev-vdW-DF2 was 26% off, mostly too low, and misses). The 14 free-energy barriers to a layer's decomposition on metals were 51% off, mostly too high, which misses, and is no better than guessing one value for all (rev-vdW-DF2 was 50% off, and misses). The worst was four times too high, in a perfect layer that left its fragments no free site, and 3 more layers gave no value. The 10 chances that a precursor reacts at a collision were 4.2 decades off, too high in 8, which misses, and is no better than guessing one value for all (rev-vdW-DF2 was 4.0 decades off, too high in 8, and misses). About half of those references are our estimates from the dose that saturates a face, whereas the calculation is for its best site. The 12 chances that H₂ or CH₄ reacts at a collision with a metal were 1.6 decades off, too high in 12, which passes (rev-vdW-DF2 was 1.0 decades off, too high in 10, and passes). The 43 full layers' densities were 27% off, which misses. On metals the outcome was right for 42 of 43 molecules that react on heating, and 18 of 27 that leave whole, which misses. Another 5 of its slowest cases hadn't ended. No rate was checked for a precursor of Mo, Ru or Hf, on a native oxide, or for any precursor on a layer. The Si₃N₄ slab isn't in its lowest form. The values here count from the slab as it was prepared, unless they say otherwise.", "definitions": "Energies are electronic ones, in eV, with no zero-point term. A binding energy, a top and a reaction energy count from the surface and the molecule apart, and are negative where they lie lower. A reaction's top is its highest saddle, or what stands in for one, and its products may lie higher still. Its barrier is that top above the whole molecule's bound state, as it's given. No barrier was searched between that state and the gas or a path's start, so the desorption barrier is taken as the binding's size. A reaction's values are those of the site where its path was followed, and its product may lie lower at another. A table of the fastest reaction's rates takes each method's own fastest at each temperature. But on a layer each reaction's way in from the gas was followed too, and gives the top where it's the harder step. A layer's loss counts from the intact layer, with any co-reactant apart. It's that of one of the better-held molecules, so a weaker one may go sooner, and the last ones later. A method that has no value for it is given r²SCAN+rVV10's in the fates. Those and the uptakes are a freshly dosed layer's, before any co-reactant. A star marks what is bound to the surface, and ·H a molecule or ligand that has taken up a hydrogen.", "rates": {"about": "Rates are by transition-state theory, from each named method's energies on r²SCAN+rVV10's structures, with a value for each temperature. The spread is the range of the methods' logarithms. rev-vdW-DF2 and optB88-vdW are close kin, so their agreement shows little. Gases are ideal, with their translation, rigid rotation, symmetry number and spin. Calculated vibrations are r²SCAN+rVV10's harmonic ones, of the whole molecule and of the surface's light atoms that it engages. A small imaginary one counts as real, and any under 50 cm⁻¹ is raised to that. Estimated vibrations come from a rule of ours, which turns a gas's rigid motions into soft vibrations and is fitted to calculated ones, so their prefactors are only typical ones. On 919 calculated states, most of them outside that fit, it misses the free energy's thermal part by 12% on average (about 13-fold in a rate at 280 °C), and by far more with bulky ligands, so it's shifted to match a like calculated state where there is one. For a bulky precursor that is bonded or reacting on an insulator's layer, that shift instead comes from fits of ours to how tightly its structure is held, made on about 4,000 calculated states. With each face left out in turn, they miss those states' thermal part by 5% on average (about threefold in a rate at 250 °C). They're less sure in the most crowded states, and at a top that is no saddle. On a conductor's layer the same fits are used, and are less sure, since they were made on insulators. They're corrected there by half of their mean miss on the clean face, for that precursor or else for others. Every site is taken to cover 0.2 nm², to match the calculated one, to ignore its neighbours and to trap each molecule that strikes it while it's empty. Desorption follows from that by detailed balance. “At once” marks a constant over kT/h, about 10¹³ s⁻¹, where this theory fails and no spread is given. A reaction's rate is how fast an unreacted site is converted for good, if that were its only reaction. A product can fall back until its by-product leaves, or until a further step uses it up, which is assumed to take a second. Only the time that a site spends unreacted is counted, unless a reaction's note says otherwise, so a rate can exceed that step's. A reaction with no barrier, whose product lies below the bound molecule, is taken straight from the gas, with no wait as that molecule, so its rate is an upper limit. A layer's group that leaves as a molecule counts as lost only once it's in the gas. An H atom that splits off an arriving molecule on a metal is assumed not to return. The rate includes the wait for a molecule, so it can't exceed the collisions, and methods that all reach that limit may still differ on the barrier. Tunnelling, other conformers and a weakly bound molecule's free gliding are left out, so the spread isn't the whole error. These are single steps on an ideal face, and not rates of growth.", "celsius": [150, 250, 350], "pressures_Pa": {"precursor": 10, "inhibitor": 100, "co-reactant": 100}}, "surfaces": {"Ru(0001)": {"is": "bare Ru(0001)", "work_function_eV": {"r²SCAN+rVV10": 5.15}}, "Si₃N₄": {"is": "amorphous Si₃N₄ with 4.3 NH₂ and 4.3 NH per nm²", "note": "This is one patch of 1.2 nm² of one glass, whose sites differ from each other and from other patches'. Its top has tetrahedra that share an edge, which may be unusually reactive.", "slab's_band_edges_from_the_vacuum_eV": {"r²SCAN+rVV10": {"highest_filled": -4.53, "lowest_empty": -0.76}, "HSE06-D3(BJ)": {"highest_filled": -5.15, "lowest_empty": -0.75}}}}, "precursor_on_the_clean_surfaces": {"Ru(0001)": {"cell": "1.01 nm², 64 atoms before the gas, 3×3 k-points and 540 eV", "whole_molecule": {"held_by": "9 bonds between its C and the face's Ru, 3 bonds between its O and the face's Ru and 3 bonds between its Ru and the face's Ru", "shortest_distances_Å": {"its C to the face's Ru": 2.13, "its O to the face's Ru": 2.13, "its Ru to the face's Ru": 2.76}, "its_most_stretched_bond": "C–O, by 9%", "bader_charge_of_the_bound_molecule_e": -1.48, "binding_energy_eV": {"r²SCAN+rVV10": -4.14, "rev-vdW-DF2": -3.49, "optB88-vdW": -3.22, "spread": "0.92 eV (22%)"}, "vibrations": "calculated", "desorption": {"log10_prefactor_per_second_at_250_C": 20.8, "log10_rate_constant_per_second": {"r²SCAN+rVV10": [-28.4, -19.0, -12.6], "rev-vdW-DF2": [-20.7, -12.7, -7.4], "optB88-vdW": [-17.4, -10.1, -5.1], "spread": [11.0, 8.9, 7.5]}}}, "fastest_reaction_by_r²SCAN+rVV10_at_250_C": {"equation": "Ru(dmbd)(CO)₃ → Ru(dmbd)(CO)₂* + CO*", "doubts": ["Some of these results are doubtful; see the notes after them."], "sort": "scission of its Ru–CO bond", "bader_charge_of_the_gas's_atoms_at_its_end_e": -1.04, "vibrations": "calculated", "notes_on_the_results": {"doubts": ["No barrier was found on the path to its product, so its rate is an upper limit.", "Its reaction energy is that of a lower form of the product, to which no way was calculated."]}}, "other_reactions": [{"equation": "Ru(dmbd)(CO)₃ → C₉H₉O₃Ru* + H*, by C–H scission", "doubts": ["Some of these results are doubtful; see the notes after them."], "notes_on_the_results": {"doubts": ["In its product's settled form a further bond (Ru–C) is 43% longer than in the gas, and so has all but parted.", "Its reaction energy is that of a lower form of the product, to which no way was calculated."]}}]}, "Si₃N₄": {"doubts": ["Some of these results are doubtful; see the notes after them."], "whole_molecule": {"held_by": "no bond or hydrogen bond, going by distances", "shortest_distances_Å": {"its C to the face's H": 2.4}, "bader_charge_of_the_bound_molecule_e": -0.02, "binding_energy_eV": {"r²SCAN+rVV10": -0.78, "rev-vdW-DF2": -0.67, "optB88-vdW": -0.92, "HSE06-D3(BJ)": -0.88, "ωB97M-V": -0.84, "spread": "0.25 eV (32%)"}, "vibrations": "calculated", "desorption": {"log10_prefactor_per_second_at_250_C": 17.9, "log10_rate_constant_per_second": {"r²SCAN+rVV10": [9.8, 11.4, 12.4], "rev-vdW-DF2": [11.2, 12.5, "at once"], "optB88-vdW": [8.2, 10.1, 11.3], "HSE06-D3(BJ)": [8.6, 10.4, 11.6], "ωB97M-V": [9.1, 10.8, 11.9], "spread": [3.0, 2.4, null]}}}, "fastest_reaction_by_r²SCAN+rVV10_at_250_C": {"equation": "Ru(dmbd)(CO)₃ → Ru(dmbd)(CO)₂* + CO", "sort": "loss of its CO to the gas", "lengths_at_its_top_Å": {"Ru–C, parting": 1.86, "Ru–N, forming": 2.95}, "reaction_energy_with_the_by_product_in_the_gas_eV": {"r²SCAN+rVV10": 0.2, "rev-vdW-DF2": 0.27, "optB88-vdW": 0.02, "HSE06-D3(BJ)": 0.03, "ωB97M-V": -0.07, "spread": "0.34 eV (170%)"}, "desorption_barrier_of_the_by_product_eV": {"r²SCAN+rVV10": 0.16, "rev-vdW-DF2": 0.13, "optB88-vdW": 0.21, "HSE06-D3(BJ)": 0.18, "ωB97M-V": 0.16, "spread": "0.08 eV (50%)"}, "vibrations": "calculated", "log10_prefactor_per_second_at_250_C": 13.6}, "other_reactions": [{"equation": "Ru(dmbd)(CO)₃ → RuC₉H₁₀O₃(NH₂)*, with what it took from the face in brackets"}, {"equation": "N–H* + Ru(dmbd)(CO)₃ → N–Ru(CO)₃(dmbd·H)*", "notes_on_the_results": {"doubts": ["At 250 °C its product mostly falls back.", "A path with a saddle 0.88 eV lower was passed over, for its poorer product or its other stages."]}}], "notes_on_the_results": {"doubts": ["D3's coefficients for Ru switch near these structures, by a step of about 0.09 eV for each such atom, so HSE06-D3(BJ)'s values are less sure."]}}}, "inhibitor_on_the_clean_surfaces": {"Ru(0001)": {"cell": "1.01 nm², 64 atoms before the gas, 3×3 k-points and 510 eV", "whole_molecule": {"held_by": "1 bond between its N and the face's Ru", "shortest_distances_Å": {"its N to the face's Ru": 2.35}, "its_most_stretched_bond": "Si–N, by 5%", "bader_charge_of_the_bound_molecule_e": 0.03, "binding_energy_eV": {"r²SCAN+rVV10": -1.45, "rev-vdW-DF2": -1.1, "optB88-vdW": -1.15, "spread": "0.35 eV (24%)"}, "vibrations": "calculated", "desorption": {"log10_prefactor_per_second_at_250_C": 18.7, "log10_rate_constant_per_second": {"r²SCAN+rVV10": [1.7, 5.0, 7.2], "rev-vdW-DF2": [5.9, 8.4, 10.0], "optB88-vdW": [5.3, 7.9, 9.6], "spread": [4.2, 3.4, 2.8]}}}, "fastest_reaction_by_r²SCAN+rVV10_at_250_C": {"equation": "SiMe₃(NMe₂) → C₅H₁₄NSi* + H*, by C–H scission", "doubts": ["Some of these results are doubtful; see the notes after them."], "sort": "scission of one of its C–H bonds", "lengths_at_its_top_Å": {"C–H, parting": 1.45}, "bader_charge_of_the_gas's_atoms_at_its_end_e": -0.6, "reaction_energy_eV": {"r²SCAN+rVV10": -2.25, "rev-vdW-DF2": -1.81, "optB88-vdW": -1.68, "spread": "0.57 eV (25%)"}, "vibrations": "calculated", "log10_prefactor_per_second_at_250_C": 12.0, "notes_on_the_results": {"doubts": ["Its reaction energy is that of a lower form of the product, to which no way was calculated."]}}, "other_reactions": [{"equation": "SiMe₃(NMe₂) → SiMe₃* + NMe₂*", "doubts": ["Some of these results are doubtful; see the notes after them."], "r²SCAN+rVV10": {"reaction_energy_eV": -2.14}, "notes_on_the_results": {"doubts": ["No path was found.", "On its path the molecule comes near its periodic image, so the values include that contact.", "Its reaction energy is that of a lower form of the product, to which no way was calculated."]}}]}, "Si₃N₄": {"whole_molecule": {"held_by": "1 hydrogen bond between its N and the face's H", "shortest_distances_Å": {"its N to the face's H": 2.12}, "bader_charge_of_the_bound_molecule_e": 0.01, "binding_energy_eV": {"r²SCAN+rVV10": -0.71, "rev-vdW-DF2": -0.63, "optB88-vdW": -0.85, "HSE06-D3(BJ)": -0.76, "ωB97M-V": -0.79, "spread": "0.22 eV (31%)"}, "vibrations": "calculated", "desorption": {"log10_prefactor_per_second_at_250_C": 17.7, "log10_rate_constant_per_second": {"r²SCAN+rVV10": [10.6, 12.0], "rev-vdW-DF2": [11.5, "at once"], "optB88-vdW": [9.0, 10.7, 11.8], "HSE06-D3(BJ)": [10.0, 11.5, 12.5], "ωB97M-V": [9.7, 11.3, 12.3]}}}, "fastest_reaction_by_r²SCAN+rVV10_at_250_C": {"equation": "N–H* + SiMe₃(NMe₂) → N–SiMe₃* + HNMe₂", "sort": "exchange of its NMe₂ with the face's N–H", "lengths_at_its_top_Å": {"N–H, parting": 1.58, "H–N, forming": 1.1, "Si–N, forming": 2.41}, "reaction_energy_with_the_by_product_in_the_gas_eV": {"r²SCAN+rVV10": -0.42, "rev-vdW-DF2": -0.34, "optB88-vdW": -0.43, "HSE06-D3(BJ)": -0.54, "ωB97M-V": -0.44, "spread": "0.20 eV (48%)"}, "desorption_barrier_of_the_by_product_eV": {"r²SCAN+rVV10": 0.5, "rev-vdW-DF2": 0.45, "optB88-vdW": 0.59, "HSE06-D3(BJ)": 0.53, "ωB97M-V": 0.55, "spread": "0.14 eV (28%)"}, "vibrations": "calculated", "log10_prefactor_per_second_at_250_C": 11.4}}}, "inhibitor_layers": {"Ru(0001)": {"form": "a layer of SiC₅H₁₄N from SiMe₃(NMe₂), held by C–Ru and N–Ru bonds (SiMe₃(NMe₂) → SiC₅H₁₄N* + ½ H₂)", "molecules_in_the_cell": 3, "molecules_per_nm2": 1.9, "height_Å": 5.4, "bonds_to_the_face": {"C–Ru": {"for_each_molecule": 3.0, "mean_Å": 2.33}, "N–Ru": {"for_each_molecule": 1.0, "mean_Å": 2.34}}, "share_of_the_face_hidden_from_above": 0.8, "widest_opening_from_above_Å": 1.8, "widest_opening_with_one_missing_Å": 7.6, "energy_of_adding_the_first_eV": {"r²SCAN+rVV10": -1.65, "rev-vdW-DF2": -1.35, "optB88-vdW": -1.29, "spread": "0.36 eV (22%)"}, "loss_by_heat": {"equation": "C₅H₁₄NSi* → CH₂* + C₄H₁₂NSi*", "doubts": ["Only the scission of one of each molecule's Si–C bonds was searched. Its other bonds may part far sooner.", "Some of these results are doubtful; see the notes after them."], "reaction_energy_eV": {"r²SCAN+rVV10": -0.73, "rev-vdW-DF2": -0.68, "optB88-vdW": -0.59, "spread": "0.14 eV (19%)"}, "vibrations": "calculated and estimated", "log10_rate_of_crossing_its_top_per_molecule_per_second": {"r²SCAN+rVV10": [10.1, 10.6, 11.0], "rev-vdW-DF2": [10.3, 10.8, 11.1], "optB88-vdW": [9.4, 10.1]}, "notes_on_the_results": {"doubts": ["By r²SCAN+rVV10 at 250 °C its product mostly falls back, so its rate of crossing is an upper limit on its decomposing by this path.", "Another proposed path, which might be lower, came to nothing in DFT.", "In C₅H₁₄NSi* → CH₂* + C₄H₁₂NSi* nothing was followed to the gas. Its products were reached by no joined path, and may still lie far above their lowest places. So the molecule may decompose nearly as fast as it crosses that top.", "Its reaction energy is that of a lower form of the product, to which no way was calculated."]}}, "loss_by_H₂": {"equation": "C₅H₁₄NSi* + H₂ → SiMe₃(NMe₂) + H*", "doubts": ["Some of these results are doubtful; see the notes after them."], "reaction_energy_with_the_by_product_in_the_gas_eV": {"r²SCAN+rVV10": 0.61, "rev-vdW-DF2": 0.45, "optB88-vdW": 0.54, "spread": "0.16 eV (26%)"}, "vibrations": "calculated", "log10_rate_per_molecule_per_second": {"r²SCAN+rVV10": [-1.6, 2.5, 4.5], "rev-vdW-DF2": [1.6, 3.6, 3.9], "optB88-vdW": [2.0, 3.4, 3.5], "spread": [3.6, 1.1, 1.0]}, "notes_on_the_results": {"doubts": ["Its path passes through a minimum at -1.14 eV in r²SCAN+rVV10, and its rate includes the wait there, with another state's vibrations standing in for that minimum's.", "This is of H₂'s binding. The face has rearranged under the bound molecule, in that 2 of its Ru–C and 1 of its Ru–H bonds parted. The binding includes that, and no barrier to it was searched for.", "This is of H₂'s binding. The bound molecule has a bond far longer than in the gas (H–H, by 31%), so it's only loosely called whole.", "The layer is crowded, in that its weakest molecule gains 0.4 eV less than a lone one in r²SCAN+rVV10. Any one molecule's loss can relieve that, so a fast loss may only thin the layer."]}}}, "Si₃N₄": {"no_layer": "No layer was built, since by r²SCAN+rVV10 the whole molecule leaves within a second even at 100 °C, and no reaction that was found would leave a lasting product within an hour at 1 kPa and up to 400 °C."}}, "precursor_on_a_full_layer": {"Ru(0001)": {"note": "These take the layer as given, though r²SCAN+rVV10 doesn't show it to stay at 150 or 250 or 350 °C.", "cell": "1.57 nm², with 163 atoms in the slab and its layer, 2×2 k-points and a cutoff of 540 eV", "not_searched": ["No attack on the inhibitor was searched, since none of the usual sorts suits it and this precursor."], "whole_molecule": {"held_by": "no bond or hydrogen bond, going by distances", "shortest_distances_Å": {"its H to an inhibitor's H": 2.23}, "height_of_its_Ru_above_the_undisturbed_layer's_highest_heavy_atom_Å": 2.6, "bader_charge_of_the_bound_molecule_e": -0.03, "binding_energy_eV": {"r²SCAN+rVV10": -0.56, "rev-vdW-DF2": -0.45, "optB88-vdW": -0.66, "spread": "0.21 eV (38%)"}, "vibrations": "estimated", "desorption": {"log10_rate_constant_per_second": {"r²SCAN+rVV10": ["at once", "at once", "at once"], "rev-vdW-DF2": ["at once", "at once", "at once"], "optB88-vdW": [11.9, "at once", "at once"]}}}, "fastest_reaction_by_r²SCAN+rVV10_at_250_C": {"equation": "Ru(dmbd)(CO)₃ → C₉H₉O₃Ru* + H*, by C–H scission", "doubts": ["Some of these results are doubtful; see the notes after them."], "sort": "scission of one of its C–H bonds", "lengths_at_its_top_Å": {"C–H, parting": 1.6}, "reaction_energy_eV": {"r²SCAN+rVV10": -0.3, "rev-vdW-DF2": 0.14, "optB88-vdW": -0.14, "spread": "0.44 eV (147%)"}, "vibrations": "estimated", "log10_prefactor_per_second_at_250_C": 11.7, "notes_on_the_results": {"doubts": ["By r²SCAN+rVV10 at 250 °C its H could return within a second, so its rate holds only if that H is carried off.", "The search moved inhibitors by up to 3.2 Å across the face, and the energies include that. No barrier to those moves was calculated, so the layer may block more than this shows."]}}, "notes_on_the_results": {"doubts": ["The whole precursor binds more strongly once it has entered between the inhibitors, which is listed as a reaction."]}}}, "precursor_on_a_layer_with_one_molecule_missing": {"Ru(0001)": {"note": "These take the layer as given, though r²SCAN+rVV10 doesn't show it to stay at 150 or 250 or 350 °C.", "cell": "1.57 nm², with 142 atoms in the slab and its layer, 2×2 k-points and a cutoff of 540 eV", "not_searched": ["No further reaction was searched, since in the learned potential the precursor reacts freely with the face itself."], "whole_molecule": {"held_by": "bonding of its C to the face's Ru, bonding of its Ru to the face's Ru and bonding of its O to the face's Ru", "shortest_distances_Å": {"its C to the face's Ru": 1.92}, "height_of_its_Ru_above_the_undisturbed_layer's_highest_heavy_atom_Å": -2.3, "bader_charge_of_the_bound_molecule_e": -1.54, "binding_energy_eV": {"r²SCAN+rVV10": -4.21, "rev-vdW-DF2": -3.62, "optB88-vdW": -3.54, "spread": "0.67 eV (16%)"}, "vibrations": "estimated", "desorption": {"log10_prefactor_per_second_at_250_C": 20.8, "log10_rate_constant_per_second": {"r²SCAN+rVV10": [-28.5, -19.1, -12.7], "rev-vdW-DF2": [-21.5, -13.4, -7.9], "optB88-vdW": [-20.6, -12.6, -7.3], "spread": [7.9, 6.5, 5.4]}}}, "other_reactions": [{"equation": "Ru(dmbd)(CO)₃ → its products* (Ru–C parted)", "doubts": ["Some of these results are doubtful; see the notes after them."], "r²SCAN+rVV10": {"reaction_energy_eV": -3.87}, "notes_on_the_results": {"doubts": ["No barrier was found.", "At 250 °C its product mostly falls back.", "That nothing hinders its way from the gas is the learned potential's finding alone."]}}]}}, "comparison": {"about": "These are calculated steps on ideal slabs, and no forecast of whether or where a film grows, even where the methods agree. A rule that we built on such steps called 22 of 50 published cases of selective deposition rightly (44%), where always saying “no selectivity” gets 25. What follows comes from the same states as the rates above. The precursor's uptake is how often an empty site gains it for at least a second. Where the bound molecule stays that long, every collision is assumed to count, less any that a calculated saddle before that state turns back. Otherwise it's the collisions times the chance of its likeliest reaction that leaves its central atom there. It has a range where a product can fall back or carry that atom off, or where the whole molecule, if it ignored its neighbours, would fill most sites but leaves within a second, as the further step that uses that state up takes a second or no time. Where r²SCAN+rVV10 has a by-product leave within that second, its calculated exit is the further step, and gives no range. By our own criterion the inhibitor stays where a lone molecule takes the layer's form within 100 s at 100 Pa, and then can't return to the gas within a second. A form that loses an H to a metal, or an acidic one to a bare metallic nitride's N or a metal's adsorbed O (whose hop to the metal is assumed), stays instead unless it's over 0.2 eV uphill in free energy, with that H adsorbed or gone as H₂ at 0.1 Pa, and always where we lack the H's energy. The layer is then taken to be complete, unless heat removes one of its molecules, or takes one over the top of a scission on a metal (other than a β hydrogen's), within a second, which may only thin it, and the precursor then has no rate. Nor has it where a form that wouldn't last crosses such a top, or loses one of two fragments other than H, sooner than it returns to the gas. Otherwise, where no form stays the surface is taken to be clean, though a few molecules may still break there, and where only another form does, whose layer wasn't calculated, the precursor has no rate. A layer is full by our own cut-off on what a further molecule gains, and a missing molecule's site is as it was before the inhibitor came. Further bonds, cross-links and reactions of a molecule's leftover ligands are left out, and only a few sorts of loss were searched. A form that has given off a by-product is assumed not to return, though on a hydroxylated oxide it might, by taking a neighbouring OH's proton.", "the_inhibitor's_fate": {"Ru(0001)": {"note": "These leave out a possible way of decomposing, which wasn't searched.", "r²SCAN+rVV10": ["thins or decomposes", "thins or decomposes", "thins or decomposes"], "rev-vdW-DF2": ["thins or decomposes", "thins or decomposes", "thins or decomposes"], "optB88-vdW": ["thins or decomposes", "thins or decomposes", "thins or decomposes"]}, "Si₃N₄": {"r²SCAN+rVV10": ["reacts too slowly to stay", "reacts too slowly to stay", "reacts too slowly to stay"], "rev-vdW-DF2": ["reacts too slowly to stay", "reacts too slowly to stay", "reacts too slowly to stay"], "optB88-vdW": ["reacts too slowly to stay", "reacts too slowly to stay", "reacts too slowly to stay"], "HSE06-D3(BJ)": ["reacts too slowly to stay", "reacts too slowly to stay", "reacts too slowly to stay"], "ωB97M-V": ["reacts too slowly to stay", "reacts too slowly to stay", "reacts too slowly to stay"]}}, "log10_of_the_precursor's_uptake_on_Ru(0001)_over_that_on_Si₃N₄": {"without the inhibitor": {"rev-vdW-DF2": [17.5, 15.0, 13.3], "optB88-vdW": [14.2, 12.3, 11.0]}}, "at_250_C": {"the inhibitor": "By r²SCAN+rVV10, on Ru(0001) the inhibitor thins or decomposes, and on Si₃N₄ it reacts too slowly to stay. On Ru(0001) heat breaks up a better-held molecule of the layer in very roughly 10^-11 s (C₅H₁₄NSi* → CH₂* + C₄H₁₂NSi*, -0.7 eV), though its fragments may rejoin. What that leaves can differ from the calculated gap. On Ru(0001) H₂ removes a better-held molecule of the layer in about 10^-3 s (C₅H₁₄NSi* + H₂ → SiMe₃(NMe₂) + H*, +0.6 eV), which may only thin it, as it's crowded. What that leaves can differ from the calculated gap.", "without the inhibitor": "By r²SCAN+rVV10, on Ru(0001) the precursor binds by 4.1 eV and stays, and is assumed to be taken up at every collision, which is an upper limit, as any barrier on its way in is left out. On Si₃N₄ the precursor is taken up by reacting (Ru(dmbd)(CO)₃ → Ru(dmbd)(CO)₂* + CO), at under 10^-10 s⁻¹. Its calculated uptake is at least tenfold faster on Ru(0001) by all 3 methods."}}, "run_times": {"about": "Measured hours of all the calculations that this pair draws on, most of which other records share. A card is a GPU.", "programs": ["dft", "dft", "PET-MAD-S 1.6.0", "simple-dftd3 1.7"], "r²SCAN+rVV10": {"core_hours": 1688.92, "card_hours": 0.61}, "rev-vdW-DF2": {"core_hours": 185.92}, "optB88-vdW": {"core_hours": 172.12}, "HSE06-D3(BJ)": {"core_hours": 0.09, "card_hours": 0.1}, "ωB97M-V": {"core_hours": 0.24, "card_hours": 0.2}, "searches, and other runs": {"core_hours": 533.59, "card_hours": 0.2}}}